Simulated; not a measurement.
{"formula": "Ti12PdZn3", "space_group": "P4/mmm", "property": "orbital make-up of the electronic states", "method": {"name": "r²SCAN, with Löwdin's projections of the states", "program": "our DFT code", "known_error": "In our tests on 61 crystals, our DFT code and VASP agreed within 0.05 eV on a centre and 1 point on a share nine times in ten, but another choice of orbitals often changes a share by 10 to 60% of itself, and typically moves a centre by 0.1 eV, or by 0.3 for an early metal's d and 0.7 for a metal's p."}, "notes": ["Our DFT code projects the states on free atoms' orbitals, made orthogonal by Löwdin's method, and our own script averages over energy, so counts and shares are approximate.", "A shell's centre is the mean energy of the middle 80% of its filled states, over all its element's atoms, and its marks are the means around their 10% and 90% points. Its count includes its share of the bonds, so a formally empty shell has one too.", "In our tests against measurement (in arXiv:1505.05245 and arXiv:2007.11150), r²SCAN put the d states of Zn and Cd 1.6 to 3.2 eV too high.", "Energies are from the Fermi level, and states are counted down to −12 eV, or −17 for Ti 3d and Zn 3d. A shell may have gaps between its marks, so its centre is a mean and needn't be a level. Weight in a distant band can pull a mark far out, and the centre too.", "Densities of states are of both spins, and are converged to about 5%, except beside narrow peaks and in dips. Those at the Fermi level are averaged over about 0.1 eV, so beside a steep edge they take in its tail.", "The rest of the states lies in shells that aren't named, such as most elements' outer s, or in no orbital, as between the atoms. Most metals' empty p shells aren't projected on, so their neighbours' counts and shares take in part of that weight.", "The remaining notes are on the crystal's structure and ground state.", "r²SCAN can give a metal moments that are too large, or that the real one lacks, and can choose the wrong order."], "caution": "The crystal's structure or ground state is in some doubt; see the notes after the results.", "values": {"filled_shells": {"Ti 3d": {"electrons_per_atom": 3.0, "centre_eV": -1.17, "lower_mark_eV": -3.3, "upper_mark_eV": -0.2}, "Pd 4d": {"electrons_per_atom": 9.2, "centre_eV": -3.66, "lower_mark_eV": -4.2, "upper_mark_eV": -2.3}, "Zn 3d": {"electrons_per_atom": 9.9, "centre_eV": -6.94, "lower_mark_eV": -7.0, "upper_mark_eV": -6.9}}, "states_at_the_fermi_level_per_eV_per_atom": 0.92, "mean_states_per_eV_per_atom_in_ranges_from_the_fermi_level": {"−1.5 to 0 eV": 1.29, "−0.3 to 0 eV": 1.29, "0 to 0.3 eV": 0.92, "0 to 1.5 eV": 1.07}, "shares_at_the_fermi_level_percent": {"Ti 3d": 85, "Pd 4d": 2, "the rest": 13}, "states_at_the_fermi_level_per_eV_per_atom_of_its_element": {"Ti 3d": 1.04, "Pd 4d": 0.26, "Zn 3d": 0.022}}, "structure": {"cell": {"a": 3.997, "c": 16.23}, "sites": [["Ti", "1a", 0, 0, 0], ["Ti", "1b", 0, 0, 0.5], ["Ti", "2g", 0, 0, 0.2527], ["Ti", "4i", 0, 0.5, 0.1278], ["Ti", "4i", 0, 0.5, 0.3762], ["Pd", "1c", 0.5, 0.5, 0], ["Zn", "1d", 0.5, 0.5, 0.5], ["Zn", "2h", 0.5, 0.5, 0.2516]], "relaxed_in": "r²SCAN", "starting_structure": "a calculated one from the Alexandria database"}, "ground_state": {"method": "r²SCAN", "program": "our DFT code", "energy_above_hull_meV_per_atom": 58, "magnetic_order": "ferrimagnetic", "kind_of_order_is_decided_in_this_method": false}, "notes_on_the_results": {"notes": ["Within 1.5 eV of the Fermi level the density of states, per eV and atom and averaged over about 0.1 eV, is highest (1.48) at −0.30 eV. It stays above half of that from −1.53 to +1.43 eV, which reaches beyond those 1.5 eV. Within 1.5 eV of the Fermi level it is lowest (0.59) at the upper end of that range.", "The remaining notes are on the crystal's structure and ground state.", "The magnetic order is undecided, since the lowest states are too close to rank with confidence.", "In its magnetic order, a distortion shifts atoms by up to 0.04 Å, which is averaged out in the structure that is given."]}, "run_times": {"this_property": ["Our DFT code, r²SCAN single point with density of states (16 atoms, 243 k-points, 1,088-point k-mesh for the density of states, spin-polarised): 9.3 min on 16 vCPUs (Intel Xeon)."]}}